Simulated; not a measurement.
{"material": "amorphous In₂₀Ga₈S₆₆Se₆", "nominal_atomic_percent": {"Ga": 8.0, "In": 20.0, "S": 66.0, "Se": 6.0}, "how_its_cells_were_made": "A learned potential (a NEP) cooled 6 melts of about 100 atoms (starting temperature 1200 K) at 0.7 K/ps, under 0.3 GPa, and another, PET-MAD, annealed them. VASP, in r²SCAN+rVV10 without spin, then relaxed each glass's atoms and volume at 0 K. The melts were cooled under a load, which was chosen to bring six trial glasses near their measured densities. So fast a quench leaves more disorder than a real glass has, and the composition may really crystallise or unmix.", "cell": "Number 5 of 6. One cell's values scatter about the glass's.", "atoms_in_the_cell": {"Ga": 8, "In": 20, "S": 66, "Se": 6}, "structure": {"method": "A learned potential's quench, last relaxed in r²SCAN+rVV10 by our DFT code.", "cubic_cell_side_angstrom": 13.732, "positions_angstrom": {"Ga": [[11.37, 11.89, 3.92], [8.53, 6.2, 2.33], [12.27, 9.22, 4.95], [9.59, 5.09, 5.3], [5.97, 13.5, 3.13], [4.28, 3.01, 11.09], [3.74, 7.7, 0.31], [4.95, 8.45, 6.2]], "In": [[0.0, 7.76, 12.61], [9.29, 3.95, 8.57], [1.97, 5.89, 10.1], [7.42, 8.43, 13.6], [6.45, 5.23, 5.42], [9.15, 13.19, 1.16], [11.05, 9.05, 1.01], [5.94, 5.65, 11.09], [3.91, 9.44, 3.16], [0.61, 9.61, 2.32], [6.27, 4.42, 0.62], [10.57, 7.82, 11.36], [8.06, 10.24, 3.95], [1.71, 7.41, 6.44], [7.91, 7.51, 8.05], [4.44, 8.93, 9.9], [2.67, 0.31, 11.52], [2.83, 11.03, 13.38], [12.01, 6.7, 8.57], [12.87, 4.22, 11.02]], "S": [[2.67, 2.54, 12.5], [13.13, 8.31, 6.83], [10.28, 13.45, 7.68], [4.08, 4.72, 9.61], [0.79, 1.38, 9.6], [9.68, 1.21, 3.08], [8.2, 5.99, 0.01], [4.56, 6.26, 6.53], [12.39, 3.55, 0.15], [3.23, 2.45, 6.81], [1.92, 5.3, 5.17], [1.14, 2.25, 2.06], [10.64, 5.22, 10.57], [7.36, 1.7, 3.28], [11.97, 11.99, 10.11], [6.41, 3.32, 11.98], [10.1, 0.17, 12.75], [9.66, 2.17, 12.57], [6.03, 8.81, 4.22], [13.71, 11.92, 8.98], [4.32, 5.65, 13.33], [8.39, 0.4, 7.98], [11.02, 11.65, 1.74], [2.65, 8.74, 12.3], [4.18, 2.58, 3.41], [10.41, 3.15, 0.49], [6.15, 9.28, 7.93], [10.83, 0.39, 4.49], [13.47, 11.17, 4.44], [8.36, 7.04, 5.61], [10.01, 8.36, 8.89], [0.12, 4.88, 4.23], [13.33, 9.92, 0.07], [3.51, 0.82, 7.95], [7.18, 11.91, 2.05], [10.26, 10.38, 5.28], [7.72, 12.08, 5.83], [4.65, 1.07, 9.72], [11.49, 6.86, 13.55], [7.27, 1.97, 1.26], [12.89, 1.73, 10.82], [2.96, 9.46, 5.66], [5.65, 11.91, 11.19], [4.04, 0.76, 2.42], [0.6, 1.59, 3.88], [6.43, 8.05, 11.13], [2.43, 7.64, 2.21], [2.32, 8.03, 8.92], [12.85, 8.42, 10.4], [4.65, 12.6, 4.8], [4.83, 2.5, 5.35], [8.09, 3.47, 5.96], [7.25, 5.32, 8.88], [10.26, 5.12, 3.17], [10.47, 11.68, 8.76], [5.83, 12.19, 6.4], [5.29, 9.31, 0.75], [13.16, 3.09, 4.85], [2.58, 11.3, 2.16], [0.09, 0.06, 8.15], [8.8, 8.53, 2.21], [0.98, 5.46, 12.33], [4.72, 12.72, 12.83], [6.39, 5.57, 2.9], [0.19, 4.9, 8.76], [12.49, 8.03, 3.06]], "Se": [[11.22, 4.65, 6.97], [0.92, 12.55, 12.56], [9.37, 9.85, 12.6], [3.96, 11.48, 9.83], [13.44, 1.59, 0.49], [8.42, 1.77, 9.69]]}}, "density": {"method": "The volume that VASP's r²SCAN+rVV10 gave after the learned potential's quench.", "known_error": "It was about 4% under the measured density in 32 chalcogenide glasses and films.", "g_per_cm3": 3.49}, "thermal_conductivity": {"method": "Calculated by the harmonic theory of Allen and Feldman, in r²SCAN+rVV10 without spin, by our plane-wave PAW DFT code. That relaxed the cell's atoms again at its volume, to 0.003 eV/Å, and found its force constants by perturbation theory, at 420 eV and Γ. They were interpolated to 4×4×4 wavevectors. The long-ranged forces of the Born charges are left out in this cell, where the filled and empty levels at that k-point, which may be a defect's, lie within 0.5 eV, and the levels there are smeared by 0.05 eV. A mode's diffusivity sums its couplings to the others by the heat flux, and we gave that sum's delta function a Gaussian's standard deviation of 0.6 meV, which is four spacings of the lower half of the modes. The modes have Bose–Einstein statistics, and the structure is frozen at every temperature. Anharmonicity, the long free paths of sound waves, any electrons' heat and a film's interfaces are left out.", "known_error": "It usually reads low, and it failed its check on changes. For about 35 chalcogenide glasses and films at room temperature, it gave a median of about 0.75 of the measured value, and 0.6 to 1.15 for eight in ten. Most bulk selenides read about 0.7, as did Ge₂Sb₂Te₅, the best-measured film, while one laboratory's films and two Te-rich glasses mostly read high. It followed the changes among bulk Ge–Ga–Se glasses, but among like tellurides it did worse than assuming none. Other temperatures are unchecked, and many such glasses soften or crystallise below 600 K.", "at_300_k_w_per_m_k": 0.19, "along_x_y_and_z_at_300_k_w_per_m_k": [0.201, 0.159, 0.21], "by_temperature_w_per_m_k": {"100 K": 0.157, "150 K": 0.174, "200 K": 0.182, "250 K": 0.187, "300 K": 0.19, "400 K": 0.192, "500 K": 0.194, "600 K": 0.195}}, "run_times": ["r²SCAN+rVV10 relaxation, perturbation theory and Allen–Feldman sums in our DFT code (100 atoms): 1,585 s on 16 vCPUs (AMD EPYC)."]}